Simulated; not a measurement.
{"formula": "WCoP8", "space_group": "P-31c", "property": "Bader charges", "method": {"name": "r²SCAN, with Bader's analysis of the density", "program": "our DFT code", "known_error": "In our tests on over 100 crystals, our DFT code's and VASP's mean charges of an element differed by 0.01 e in the median, and by about 0.3 e at most, in perchlorates, where our DFT code's match a calculation with all the electrons."}, "notes": ["A Bader charge is not an oxidation state: in a salt it's usually smaller, and in an alloy it also counts how the atoms share the space.", "Our own script averages the atoms' charges, and gives any maximum of the density on a bond between two like atoms of a non-metal or metalloid to those atoms.", "Electrons between the atoms, as in an electride, count as an atom's unless the density has a maximum there.", "The values leave out spin–orbit coupling.", "The remaining notes are on the crystal's structure and ground state.", "r²SCAN puts the magnetic metals Cr, Fe and Co too low in energy beside many of their compounds, so one that has been made can seem unstable, most of all where that element is among its competing phases."], "values": {"mean_charges_e": {"W": 1.05, "Co": 0.24, "P": -0.16}, "mean_basin_volumes_Å3": {"W": 14.4, "Co": 10.2, "P": 15.0}}, "structure": {"cell": {"a": 6.189, "c": 8.733}, "sites": [["W", "2c", "1/3", "2/3", 0.25], ["Co", "2b", 0, 0, 0], ["P", "4f", "1/3", "2/3", 0.5365], ["P", "12i", 0.044, 0.3154, 0.6502]], "relaxed_in": "r²SCAN", "starting_structure": "a guess, made by putting other elements into another crystal's structure, and relaxing or resizing it with learned potentials"}, "ground_state": {"method": "r²SCAN", "program": "our DFT code", "energy_above_hull_meV_per_atom": 52, "magnetic_order": "none"}, "run_times": {"this_property": ["Our DFT code, r²SCAN single point with Bader charges (20 atoms, 384 k-points): 25 s on 16 vCPUs (AMD EPYC)."]}}